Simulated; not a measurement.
{"film": "amorphous In–Ga–Sn–Zn oxide (In:Ga:Sn:Zn = 2:1:1:2)", "defect": "an oxygen vacancy", "series": "Oxygen vacancies in amorphous In–Ga–Sn–Zn oxide (In:Ga:Sn:Zn = 2:1:1:2), from site to site", "method": "Plane-wave PAW DFT in our DFT code, at the one k-point (¼, ¼, ¼) and at the film's own fixed lattice. r²SCAN found the structures, with the middle of a smooth cutoff at 330 eV in the searches and then at 540 eV. HSE06, DD-PBE0 and HISS are single points at those structures, at 510 eV. DD-PBE0 has 1/ε∞ = 0.259 of exact exchange, by the film's calculated ε∞, and HISS is a double range-separated hybrid. An even number of electrons was relaxed without spin, and then tested for a lower magnetic state in r²SCAN, but in the hybrids only at saddles with a narrow gap. \"HSE06, relaxed\" is no single point, but has each structure converged again in HSE06. At each charge DFT relaxed starting structures about the site, and for a full shell that stayed there a learned potential proposed more. The lowest form at the site was taken, which needn't be the lowest in the cell. Where hops were searched, it then settled, step by step, into any lower minimum that it reaches with its electrons kept, either over less than 0.2 eV or, if that minimum is no hop away, by a way no higher than its lowest hop. Values are for the settled form unless they say otherwise. A vacancy lies at that O site of the perfect film which is left over when all O are matched to those by the least movement, so it can move while trapped electrons stay on some of the same metals. An ionised one often settles at another site, and its main level then includes that move. Annealing, which wasn't done, would let an ionised one find lower sites and the glass close up further about it, and so raise its levels. Where no other start held two electrons, some moved metals or an O by 1 to 3 Å to make room for them, and how fast such a form arises is unknown. A formation energy has the Fermi level at the conduction edge, counts O from ½O₂ and H from ½H₂ at rest, and has Kumagai and Oba's correction for a charge's images. A level (q/q′) is the Fermi level at which those charges tie. Levels are counted from the same method's conduction edge in the perfect cell, with its atoms at rest, so a negative one is in the gap and a positive one in the band. That edge is at Γ, from a 2×2×2 mesh. Electrons that spread over more than a quarter of the atoms are the band's, and give no value. Atoms' shares and charges, lengths and harmonic wavenumbers are r²SCAN's. A free energy adds the ideal gas and three modes for each atom that comes or goes, and no other change in the film's vibrations or edges. To see whether the glass itself had relaxed, each full shell's form was undone, with any missing O put back in the best of up to 25 holes. A form one hop away wasn't, and may include such a gain. It's the end of one of the lowest few hops, and others may end lower. A metal counts as bonded to O and to H within 2.65 and 2.45 Å for In, 2.35 and 2.2 Å for Ga, 2.6 and 2.35 Å for Sn and 2.5 and 2.25 Å for Zn. A bond to O is broken or made if it passes that by 0.15 Å on both sides. Coordinates are in Å from the O, the vacant site, the H or the middle of two H.", "film's_making": "The film is modelled by 6 cubic and periodic cells of 145 atoms, with no surface and no hydrogen of their own. They're fully oxidised (In at +3, Ga at +3, Sn at +4, Zn at +2), so no cation dopes them, and they have no carriers. A learned potential cooled each from a melt, at 30 K/ps from 1,900 to 700 K, at no pressure. Its cations began mixed at random, and cells so small can't show whether they would separate. 1 more of this film's cells was dropped for beginning to crystallise. r²SCAN relaxed the cells to zero pressure, though a cube keeps a shear stress, mostly of 1 to 2 GPa, and aged them: it put a vacancy (neutral, and +2) or a proton at each O, or a hydride beside each metal atom, relaxed, undid that and relaxed again, and kept forms that were over 0.04 eV lower with no O–O or metal–metal bond. A wider search can still find lower ones. A sputtered or ALD film isn't made so, and its structure may differ.", "known_errors": "A random sample of defects was repeated, across some tens of amorphous oxides of In or Sn with various other cations. At the same structures, 34 r²SCAN levels differed in VASP by 0.03 eV, and 70 formation energies by 0.05 (root mean squares; 2 and 4% of the gap). From each method's conduction edge, 136 levels lay on average 0.53 eV higher in r²SCAN than in the RPA with G₀W₀'s edge, and 0.38 higher in HSE06 (20 and 14% of G₀W₀'s gap). DD-PBE0's and HISS's differed from the RPA's by 2 and 4% of it (root mean squares), though their gaps are 19 and 23% wider. None of those was a one-electron level, or that of a hydroxyl's own search. The following tests are of the same methods in amorphous In–Ga–Zn oxides, and not in this film. At 34 sites r²SCAN's search was repeated with twice the effort and another seed. Of their 60 forms, 49 kept their energy within 0.05 eV. Seven came out lower, by up to 0.4 eV (about 30% of r²SCAN's gap), and four higher, by up to 0.75. Forms in five compositions were relaxed again in cells eight times as large, in r²SCAN at the lower cutoff and with no new search. Some bare vacancies then gave their electrons to the band, and fell by 0.4 to 1.5 eV (30% of r²SCAN's gap or more), so the small cell can hold forms that a film wouldn't. They were all three neutral ones whose filled level lay within 0.3 eV of the conduction edge, three of 13 from there to 0.7, and seven of nine at +1 within 0.6, but none of 13 deeper forms. With electrons kept at the defect, 39 levels moved by 0.05 eV (root mean square; 4% of that gap), and 81 formation energies by 0.06, but 20 others, in which more than five atoms move over 0.5 Å, by 0.18 (15%). Where the ionised vacancy barely stays at its site, how far it settles depends on the search. ", "lab_check": "Nothing that this method gives for defects in this film has been checked against measurements. Against six measured amorphous oxides with Sn or Mg, HSE06's gaps were on average 31% too narrow, and HISS's and DD-PBE0's 12 and 15% off (root mean squares). What follows is of the same method in oxides of In, Ga and Zn alone. We found no measured thermodynamic level or formation energy of this defect in an amorphous film, so those and their trends with composition are unchecked. In crystalline ZnO, each method makes the vacancy deep, with no stable +1 charge, as is observed. Its filled level's depth there was 32% (1.0 eV) less than its absorption peak's energy in HSE06, which misses our bar of 0.8 eV, and 9 to 11% less in DD-PBE0 and HISS. With no bar set, 53 neutral vacancies' filled levels in amorphous InGaZnO₄ were compared with the mean optical depths of states in two sorts of transistor, which were put down to vacancies only by comparison with DFT. On average HSE06's were 17 and 31% too shallow, DD-PBE0's 36 and 13% too deep, and HISS's within 15%. HSE06's gap of amorphous InGaZnO₄ is 21% under measured ones, and DD-PBE0's and HISS's are 8 to 9% over.", "cell": {"atoms": "In20 Ga10 Sn10 Zn20 O85", "side_Å": 12.12, "film's_density_g/cm³": 6.36}, "site": "cell 5, site 130 (InZn3), an O that was chosen at random, apart from its cell's others", "that_O_in_the_perfect_film": {"its_metals_(and_how_many_O_each_has)": "Zn at 1.91 Å (4 O), Zn at 1.95 Å (4 O), Zn at 2.03 Å (5 O), In at 2.30 Å (6 O)", "Bader_charge_e": -1.28, "electron's_potential_energy_over_the_mean_at_O_eV": -0.26, "atoms_within_3.5_Å_xyz": "O 0.00 0.00 0.00; Zn 0.04 -1.02 -1.62; Zn 0.93 1.71 0.01; Zn 0.66 -0.94 1.67; In -2.22 0.05 0.59; O -1.51 -1.36 2.05; O -1.93 2.07 1.38; O 0.33 0.39 3.13; O 0.39 -0.07 -3.22; O 0.64 2.89 -1.51; O 0.90 -2.85 1.50; O -2.94 1.22 -1.19; O 2.98 1.64 0.32; O -1.84 -1.48 -2.48; O 0.62 -2.98 -1.64; O 0.68 3.09 1.39"}, "cell's_gap_eV": {"r²SCAN": 1.31, "HSE06": 2.38, "DD-PBE0": 3.16, "HISS": 3.33, "HSE06, relaxed": 2.43}, "calculated_static_permittivity_in_the_correction": 14.9, "charges": [{"charge": "+2", "starting_structures": "29, of which 7 went to another place or bonding", "has_settled_at_another_O_site": {"its_metals_(and_how_many_O_each_has)": "Zn at 1.90 Å (4 O), Zn at 2.00 Å (5 O), Sn at 2.03 Å (5 O), Zn at 2.37 Å (5 O)", "Bader_charge_e": -1.3, "electron's_potential_energy_over_the_mean_at_O_eV": 0.11}, "from_the_chosen_site_Å": 3.25, "film's_change": {"furthest_move": "O by 3.14 Å", "move_over_0.5_Å": "11 O, 3 Zn and 1 Sn", "bonds_broken": "1 In–O, 1 Sn–O and 9 Zn–O", "bonds_made": "3 In–O, 2 Sn–O and 7 Zn–O"}, "atoms_within_3.5_Å_xyz": "O -1.56 -0.93 -0.99; Sn -0.18 -0.35 -2.19; O 1.23 -1.54 -1.20; Zn 0.67 2.30 -0.04; O -1.16 2.12 -0.72; O 2.33 1.22 -0.12; Zn 1.22 -1.28 2.00; Zn -2.92 0.14 -0.07; O 1.02 1.09 -2.68; O 0.29 -0.12 3.09; O -2.52 -1.20 1.46; In 3.05 -0.69 -0.87; O 0.31 -2.96 1.58; Zn 0.96 -3.32 -0.22; O 3.04 -0.96 1.41", "formation_energy_eV": {"r²SCAN": 2.09, "HSE06": 2.18, "DD-PBE0": 2.87, "HISS": 3.02, "HSE06, relaxed": 2.27}, "of_which_the_images'_correction_in_r²SCAN_eV": 0.4, "formation_energy_at_the_chosen_site,_before_it_settles_eV": {"r²SCAN": 3.09, "HSE06": 3.21, "DD-PBE0": 3.9, "HISS": 4.14, "HSE06, relaxed": 3.33}}, {"charge": "+1", "starting_structures": "7, of which 5 gave electrons to the conduction band", "trapped_electrons": {"of_the_highest_filled_level": "Zn with 3 O has 22% (and gains 0.30 e), Zn with 3 O has 14% (and gains 0.19 e), Zn with 4 O has 8% (and gains 0.08 e)", "closest_of_those_metals": "Zn–Zn at 3.17 Å, against 3.35 in the perfect film"}, "film's_change": {"furthest_move": "O by 1.66 Å", "move_over_0.5_Å": "7 O, 1 Zn and 1 In", "bonds_broken": "1 In–O and 4 Zn–O", "bonds_made": "3 In–O, 1 Sn–O and 3 Zn–O"}, "trapped_electrons'_Kohn–Sham_level_eV": {"r²SCAN": -0.42, "HSE06": -0.86, "DD-PBE0": -1.56, "HISS": -1.32, "HSE06, relaxed": -0.9}, "formation_energy_eV": {"r²SCAN": 3.8, "HSE06": 3.84, "DD-PBE0": 4.2, "HISS": 4.53, "HSE06, relaxed": 3.89}, "of_which_the_images'_correction_in_r²SCAN_eV": 0.12}, {"charge": "0", "starting_structures": "35, of which 9 gave electrons to the conduction band", "trapped_electrons": {"of_the_highest_filled_level": "Zn with 3 O has 20% (and gains 0.58 e), Zn with 3 O has 14% (and gains 0.34 e), Zn with 3 O has 11% (and gains 0.23 e)", "closest_of_those_metals": "Zn–Zn at 2.62 Å, against 3.35 in the perfect film"}, "film's_change": {"furthest_move": "O by 1.55 Å", "move_over_0.5_Å": "7 O, 2 Zn and 1 In", "bonds_broken": "1 In–O and 4 Zn–O", "bonds_made": "3 In–O, 1 Sn–O and 2 Zn–O"}, "atoms_within_3.5_Å_xyz": "Zn 0.73 1.55 0.06; Zn 1.13 -0.89 -1.18; O -1.22 1.50 0.11; Zn 1.18 -0.87 1.43; In -2.22 -0.28 0.11; O -1.53 -1.37 1.79; O 0.58 -0.19 -2.92; O 0.47 0.31 3.03; O -2.09 -1.25 -1.92; O 0.87 2.92 -1.40; O 0.95 -2.85 1.53; O 0.65 2.98 1.49; O 0.70 -2.93 -1.58", "trapped_electrons'_Kohn–Sham_level_eV": {"r²SCAN": -0.79, "HSE06": -1.37, "DD-PBE0": -2.09, "HISS": -1.89, "HSE06, relaxed": -1.43}, "formation_energy_eV": {"r²SCAN": 3.55, "HSE06": 3.39, "DD-PBE0": 3.41, "HISS": 3.74, "HSE06, relaxed": 3.38}, "a_lower_form_one_hop_away": {"hop": "the vacancy moves", "barrier_in_r²SCAN_eV": 1.36, "formation_energy_eV": {"r²SCAN": 2.6, "HSE06": 2.39, "DD-PBE0": 2.41, "HISS": 2.64, "HSE06, relaxed": 2.39}}}], "level_(+2/0)_from_the_conduction_edge_eV": {"r²SCAN": 0.73, "HSE06": 0.6, "DD-PBE0": 0.27, "HISS": 0.36, "HSE06, relaxed": 0.55}, "that_level_with_the_lower_forms_one_hop_away_eV": {"r²SCAN": 0.26, "HSE06": 0.1, "DD-PBE0": -0.23, "HISS": -0.19, "HSE06, relaxed": 0.06}, "stable_charge_at_the_conduction_edge,_before_any_hop": {"r²SCAN": "+2", "HSE06": "+2", "DD-PBE0": "+2", "HISS": "+2", "HSE06, relaxed": "+2"}, "those_methods_agree_on_it": true, "levels_with_every_charge_at_the_chosen_site_eV": {"(+2/0)": {"r²SCAN": 0.23, "HSE06": 0.09, "DD-PBE0": -0.24, "HISS": -0.2, "HSE06, relaxed": 0.03}, "(+2/+1)": {"r²SCAN": 0.71, "HSE06": 0.63, "DD-PBE0": 0.3, "HISS": 0.39, "HSE06, relaxed": 0.56}, "(+1/0)": {"r²SCAN": -0.25, "HSE06": -0.45, "DD-PBE0": -0.79, "HISS": -0.79, "HSE06, relaxed": -0.51}}, "correlation_energy_U_there,_the_second_electron's_level_less_the_first's_eV": {"r²SCAN": -0.96, "HSE06": -1.08, "DD-PBE0": -1.1, "HISS": -1.18, "HSE06, relaxed": -1.07}, "notes": ["At charge +1, in r²SCAN, the highest filled level lies over the conduction edge or within 0.6 eV of it, so in a larger cell the band may take its electrons.", "In DD-PBE0 and HISS, the other charge is the stable one after that hop."], "note_on_the_runs": "A run of rough relaxations has up to four, with the time of all and the steps of the longest.", "run_times": ["rough r²SCAN relaxations of a search, in our DFT code, 60 runs (144 to 145 atoms): 60 to 1,646 s each on 4 vCPUs (AMD EPYC, AMD EPYC 9755, Intel Xeon).", "relaxations with a learned potential, and not DFT, 2 runs (144 atoms): 6 s each on one shared H100.", "r²SCAN relaxation and single point, in our DFT code, 7 runs (144 to 145 atoms): 125 to 434 s each on 8 vCPUs (AMD EPYC, Intel Xeon).", "single points in HSE06, DD-PBE0, HISS, with the search for lower states, in our DFT code, 5 runs (144 to 145 atoms): 36 to 94 s each on one H100.", "HSE06 relaxation and single point, in our DFT code, 5 runs (144 to 145 atoms): 24 to 47 s each on one H100.", "the molecule O₂ in each method, in our DFT code (2 atoms): 82 s on one H200.", "r²SCAN force constants by finite differences, in our DFT code (145 atoms): 154 s on 8 vCPUs (AMD EPYC).", "single points in r²SCAN, HSE06, DD-PBE0, HISS, with the search for lower states, in our DFT code (145 atoms): 97 s on one H100.", "single points in HSE06, with the search for lower states, in our DFT code (145 atoms): 36 s on one H100."]}